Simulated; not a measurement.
{"formula": "SiO2", "space_group": "Immm", "property": "phonon spectrum", "method": {"name": "harmonic phonons by finite displacements in r²SCAN", "program": "Our DFT code for the forces and phonopy 4.13 for the interpolation, with our own scripts for the force constants and sums", "known_error": "In our tests of r²SCAN, 11 of 136 crystals with a measured structure had an imaginary mode, and in 7 crystals whose lowest mode was at 20i to 73i cm⁻¹, VASP's lay within 9 cm⁻¹ of it."}, "notes": ["The force constants are from frozen waves at 5 distinct wavevectors, on a superlattice that is at least 15 Å across.", "The LO–TO splitting is from Born charges and ε∞ found by perturbation theory in our DFT code with r²SCAN.", "The optical frequencies at Γ are without the shift of the longitudinal modes.", "The zone's boundary is listed only where a wave doubles the cell.", "The dispersion's lines are in the reciprocal axes of the conventional cell, and run from Γ up to the wave that doubles the primitive cell. A point with * is interpolated, which is least sure for the lowest branches, and can make a real mode imaginary. At ζ = 0 the longitudinal modes have their shift for that direction. Only the lowest and the highest modes are listed, and … stands for the rest.", "A negative frequency is an imaginary one.", "Wavevectors q are in the reciprocal axes of the conventional cell.", "The remaining notes are on the crystal's structure and ground state.", "A real form can lie above another if it is made at high pressure or temperature. DFT can also misrank two forms, as r²SCAN puts rutile above anatase, and hcp Co above bcc.", "The gap in r²SCAN is typically 20 to 30% too narrow, by our tests."], "caution": "Some of these results are doubtful; see the notes after them.", "structure": {"cell": {"a": 7.508, "b": 14.223, "c": 18.998}, "sites": [["Si", "4i", 0, 0, 0.1541], ["Si", "8l", 0, 0.2007, 0.0837], ["Si", "8m", 0.2936, 0, 0.2736], ["Si", "16o", 0.2064, 0.202, 0.3248], ["O", "4g", 0, 0.2107, 0], ["O", "4j", 0.5, 0, 0.2505], ["O", "8k", 0.25, 0.25, 0.25], ["O", "8l", 0, 0.0912, 0.1047], ["O", "8l", 0, 0.2176, 0.344], ["O", "8m", 0.176, 0, 0.2028], ["O", "16o", 0.1761, 0.2507, 0.1143], ["O", "16o", 0.2502, 0.4088, 0.1792]], "relaxed_in": "r²SCAN", "starting_structure": "a measured one from the Crystallography Open Database"}, "values": {"has_imaginary_modes": true, "most_imaginary_frequency_cm-1": -45, "most_imaginary_at": "q = (0, 0, 1)", "highest_frequency_cm-1": 1283, "optical_frequencies_at_gamma_cm-1": [-41, -37, -34, -6, 11, 26, 31, 43, 57, 66, 66, 80, 88, 106, 107, 112, 117, 119, 126, 134, 137, 155, 157, 158, 181, 186, 193, 194, 199, 202, 206, 229, 235, 251, 252, 254, 265, 265, 266, 275, 277, 280, 280, 283, 295, 303, 307, 312, 319, 320, 323, 327, 328, 332, 345, 350, 353, 361, 361, 361, 367, 370, 372, 373, 379, 388, 391, 391, 397, 402, 404, 406, 409, 412, 414, 417, 417, 420, 422, 423, 432, 432, 434, 435, 436, 443, 449, 452, 511, 526, 535, 557, 561, 569, 572, 574, 605, 635, 656, 662, 675, 679, 700, 718, 747, 763, 776, 778, 778, 782, 786, 787, 787, 790, 790, 791, 795, 796, 800, 803, 810, 812, 826, 1090, 1090, 1091, 1092, 1096, 1104, 1105, 1106, 1108, 1109, 1109, 1110, 1112, 1113, 1118, 1118, 1119, 1128, 1129, 1187, 1190, 1206, 1210, 1214, 1219, 1222, 1223, 1224, 1224, 1233, 1237, 1239, 1253, 1258, 1262, 1269], "highest_longitudinal_frequency_at_gamma_cm-1": 1279, "frequencies_at_zone_boundary_cm-1": {"q = (0, 0, 1)": [-45, -38, -37, -34, -13, 9, 10, 29, 31, 46, 51, 59, 65, 80, 82, 97, 112, 113, 125, 126, 126, 129, 134, 142, 145, 147, 153, 176, 181, 184, 191, 194, 218, 230, 234, 241, 243, 246, 246, 253, 254, 258, 262, 266, 282, 287, 287, 301, 301, 302, 311, 311, 317, 319, 325, 339, 339, 345, 350, 351, 356, 357, 359, 368, 372, 385, 390, 390, 393, 395, 395, 399, 400, 401, 403, 408, 408, 410, 411, 416, 417, 419, 428, 433, 435, 435, 435, 448, 448, 450, 460, 508, 536, 540, 554, 569, 574, 579, 585, 594, 603, 662, 664, 685, 693, 695, 728, 740, 762, 773, 777, 780, 780, 784, 785, 785, 789, 791, 792, 794, 795, 806, 807, 810, 815, 822, 1090, 1090, 1091, 1092, 1095, 1105, 1106, 1108, 1108, 1109, 1109, 1110, 1111, 1113, 1117, 1118, 1119, 1132, 1186, 1190, 1202, 1212, 1216, 1220, 1221, 1223, 1225, 1226, 1229, 1230, 1230, 1248, 1250, 1260, 1265, 1283], "q = (1/2, 0, 1/2)": [-40, 9, 10, 19, 21, 25, 38, 55, 56, 85, 91, 94, 98, 98, 105, 106, 112, 125, 134, 135, 146, 150, 156, 158, 161, 161, 176, 184, 187, 195, 196, 204, 212, 212, 217, 219, 221, 232, 237, 237, 239, 244, 262, 263, 270, 285, 285, 302, 304, 304, 314, 316, 323, 328, 330, 333, 336, 338, 342, 345, 348, 352, 364, 368, 372, 376, 382, 386, 391, 391, 394, 395, 399, 409, 409, 415, 416, 417, 421, 422, 422, 428, 429, 430, 432, 440, 445, 446, 447, 451, 491, 510, 512, 547, 556, 560, 560, 568, 572, 586, 594, 611, 691, 715, 724, 730, 736, 749, 768, 771, 772, 772, 779, 780, 784, 784, 786, 788, 789, 790, 790, 798, 801, 806, 806, 808, 1092, 1092, 1096, 1096, 1097, 1097, 1107, 1107, 1109, 1111, 1112, 1112, 1114, 1116, 1118, 1118, 1125, 1131, 1192, 1194, 1197, 1200, 1210, 1216, 1223, 1226, 1233, 1234, 1237, 1239, 1241, 1250, 1250, 1251, 1265, 1266], "q = (1/2, 1/2, 0)": [-20, -13, 23, 31, 44, 58, 71, 77, 87, 87, 92, 95, 101, 102, 104, 106, 109, 120, 123, 125, 142, 144, 144, 147, 157, 160, 162, 166, 167, 181, 197, 210, 211, 214, 220, 220, 228, 232, 240, 248, 252, 262, 268, 269, 272, 277, 290, 291, 294, 303, 304, 315, 316, 325, 328, 334, 335, 341, 347, 350, 350, 355, 366, 368, 375, 378, 380, 391, 391, 391, 397, 400, 400, 402, 406, 411, 413, 417, 417, 419, 423, 428, 434, 434, 437, 439, 443, 444, 448, 450, 491, 507, 520, 535, 560, 564, 565, 566, 575, 582, 594, 607, 708, 713, 716, 723, 734, 743, 770, 770, 776, 777, 778, 779, 785, 786, 786, 787, 788, 789, 792, 797, 798, 804, 807, 810, 1093, 1093, 1096, 1096, 1097, 1097, 1107, 1107, 1110, 1111, 1112, 1112, 1114, 1116, 1118, 1118, 1124, 1131, 1193, 1194, 1196, 1200, 1207, 1215, 1227, 1230, 1231, 1236, 1237, 1237, 1238, 1245, 1253, 1253, 1265, 1266], "q = (0, 1/2, 1/2)": [-18, -18, -12, -11, 21, 32, 36, 36, 61, 71, 73, 73, 74, 80, 83, 83, 102, 104, 109, 114, 117, 120, 124, 140, 140, 140, 149, 152, 166, 178, 206, 213, 221, 222, 222, 225, 241, 246, 253, 262, 266, 270, 277, 279, 280, 289, 289, 301, 301, 302, 308, 315, 317, 320, 327, 328, 328, 339, 349, 350, 351, 358, 365, 373, 376, 382, 385, 387, 393, 395, 399, 399, 403, 403, 403, 404, 409, 409, 416, 418, 420, 421, 427, 429, 433, 435, 436, 437, 447, 450, 489, 503, 540, 545, 551, 552, 566, 570, 582, 622, 630, 631, 672, 674, 698, 715, 715, 716, 774, 778, 780, 781, 782, 783, 784, 786, 789, 792, 792, 792, 798, 800, 807, 809, 815, 821, 1090, 1090, 1092, 1092, 1105, 1105, 1106, 1108, 1108, 1108, 1110, 1110, 1112, 1113, 1118, 1118, 1122, 1129, 1188, 1188, 1208, 1209, 1215, 1216, 1220, 1221, 1224, 1225, 1231, 1234, 1240, 1247, 1256, 1260, 1267, 1269]}, "dispersion_cm-1": {"(ζ, 0, 0)": {"ζ = 0": [-41, -37, -34, -3, 0, 0, 0, 11, 26, 31, 43, 57, 66, 66, 80, 88, 106, 107, "…", 1244, 1253, 1258, 1262, 1269], "ζ = 1/2*": [-35, -30, -15, 20, 24, 37, 49, 68, 70, 83, 88, 91, 94, 97, 100, "…", 1244, 1251, 1255, 1265, 1266], "ζ = 1": [-45, -38, -37, -34, -13, 9, 10, 29, 31, 46, 51, 59, 65, 80, 82, "…", 1248, 1250, 1260, 1265, 1283]}, "(0, ζ, 0)": {"ζ = 0": [-41, -37, -34, -6, 0, 0, 0, 11, 26, 31, 43, 57, 66, 66, 80, 88, 106, 107, "…", 1242, 1253, 1261, 1262, 1269], "ζ = 1/4*": [-45, -32, 6, 16, 26, 28, 32, 38, 40, 52, 53, 57, 65, 67, 77, "…", 1246, 1252, 1262, 1264, 1268], "ζ = 1/2*": [-44, -17, -16, 15, 34, 36, 38, 45, 49, 60, 61, 73, 75, 81, 82, "…", 1248, 1251, 1261, 1267, 1272], "ζ = 1": [-45, -38, -37, -34, -13, 9, 10, 29, 31, 46, 51, 59, 65, 80, 82, "…", 1248, 1250, 1260, 1265, 1283]}, "(0, 0, ζ)": {"ζ = 0": [-41, -37, -34, -6, 0, 0, 0, 11, 26, 31, 43, 57, 66, 66, 80, 88, 106, 107, "…", 1253, 1258, 1260, 1262, 1279], "ζ = 1/2*": [-40, -36, -34, -23, 7, 9, 21, 39, 46, 48, 62, 63, 64, 74, 82, "…", 1249, 1252, 1261, 1264, 1282], "ζ = 1": [-45, -38, -37, -34, -13, 9, 10, 29, 31, 46, 51, 59, 65, 80, 82, "…", 1248, 1250, 1260, 1265, 1283]}}, "density_of_states": {"bin_width_cm-1": 100, "percent_of_modes": [8, 10, 10, 15, 12, 5, 3, 11, 2, 0, 3, 9, 10], "percent_imaginary": 1.8}, "mean_frequency_cm-1": null, "zero_point_energy_meV_per_atom": null, "vibrational_entropy_J_per_K_mol_atoms": null, "isochoric_heat_capacity_J_per_K_mol_atoms": null}, "measured": ["Measured on SiO2 (P42/mnm): highest zone-centre phonon 966.2 cm⁻¹ (Raman).", "Measured on SiO2 (rutile (stishovite), P42/mnm): highest zone-centre phonon 967 cm⁻¹ (Raman scattering)."], "ground_state": {"method": "r²SCAN", "program": "our DFT code", "energy_above_hull_meV_per_atom": 19, "magnetic_order": "none"}, "notes_on_the_results": {"notes": ["There are imaginary modes at 5 of the 5 wavevectors that were calculated. The lowest calculated mode is 45i cm⁻¹ at the zone-boundary point q = (0, 0, 1). It has 85% of its kinetic energy on O and 15% on Si. O moves furthest. So the crystal would distort at 0 K, unless zero-point motion prevents it. Heat can make such a structure stable, which harmonic phonons can't show.", "The sums over the modes don't count as values, since they need every mode to be real. With every imaginary mode, which is 1.8% of all, taken as a real one of the same size, the sums over the zone give a mean frequency of 560 cm⁻¹, a zero-point energy of 104.1 meV per atom, and at 298 K an entropy of 16.2 and a heat capacity of 14.9 J/(K·mol of atoms). The lowest gap in the spectrum runs from 452 to 460 cm⁻¹.", "The remaining notes are on the crystal's structure and ground state.", "The crystal lies 19 meV per atom above another structure of this formula, a measured one (COD 9005017) in space group P3_221."]}, "run_times": {"this_property": ["Our DFT code, r²SCAN single point, 206 runs: from 20 s (54 atoms, 24 k-points) to 2.4 min (108 atoms, 12 k-points) on 16 vCPUs, summing to 2.8 h.", "Our DFT code, r²SCAN DFPT permittivity and Born charges with their ground state (54 atoms, 12 k-points, further k-points of its own for the field's response): 2.7 min on 4 vCPUs (Intel Xeon 6975P-C).", "phonopy, phonon spectrum and thermal properties from given force constants (54 atoms): 12 s on 4 vCPUs (AMD EPYC).", "phonopy, phonon density of states from given force constants (54 atoms): 4 s on 4 vCPUs (AMD EPYC).", "phonopy, phonon dispersion from given force constants (54 atoms): 2 s on 4 vCPUs (AMD EPYC).", "Together these used 45 vCPU-hours."]}}